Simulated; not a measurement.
{"formula": "W2FeB2", "space_group": "Immm", "property": "relaxed structure and formation energy", "method": {"name": "r²SCAN", "program": "our DFT code", "known_error": "On magnetic metals in our tests, it missed measured formation enthalpies by 0.08 eV per atom and volumes by 2% on average. Its competing phases and elements may have used one too. Put on one zero, their energies agreed within 0.13 meV per atom in nine of ten, but about one magnetic run in fifty ended in another state."}, "notes": ["A learned potential took the relaxation's first steps, and DFT finished it. No distortion of lower symmetry was looked for, except any that an order of spins or orbitals brings, so the crystal may be unstable against one.", "The values with spin–orbit coupling rest on a further run, with no atom moved and the spins started along c. All the others leave it out. In our tests on six compounds, our DFT code and VASP differed by 0.01 eV per atom on average in the coupling's effect on the formation energy.", "The hull is built from a list of measured and predicted phases of these elements, in the same method. Most of those were relaxed by a learned potential and then loosely by DFT, which in a few left the potential's cell as it was.", "In our tests the cohesive energies of 22 transition metals missed by 0.4 eV per atom on average, and a compound carries its elements' errors in proportion.", "The states at the Fermi level are averaged over about 0.1 eV.", "The formation energy is relative to bcc W, ferromagnetic bcc Fe and α-rhombohedral B.", "A real form can lie above another if it is made at high pressure or temperature. DFT can also misrank two forms, as r²SCAN puts rutile above anatase, and hcp Co above bcc.", "r²SCAN puts the magnetic metals Cr, Fe and Co too low in energy beside many of their compounds, so one that has been made can seem unstable, most of all where that element is among its competing phases. In our tests, the formation energies of CoSb, Co₂P, Zr₂Co, HfCo₂, FeGe, FeSi and Cr₃Si lay about 0.1 to 0.2 eV per atom above measured ones, but those of Pt's alloys with Cr or Fe (CrPt₃, FePt, FePt₃ and Fe₃Pt) lay about as far below.", "r²SCAN can give a metal moments that are too large, or that the real one lacks, and can choose the wrong order."], "caution": "Some of these results are doubtful; see the notes after them.", "structure": {"cell": {"a": 3.12, "b": 4.64, "c": 7.143}, "sites": [["W", "4i", 0, 0, 0.2967], ["Fe", "2b", 0, 0.5, 0.5], ["B", "4g", 0, 0.3027, 0]], "relaxed_in": "r²SCAN", "before_relaxation": {"source": "a calculated one from the Materials Project", "space_group": "Immm", "cell": {"a": 3.152, "b": 4.563, "c": 7.099}, "sites": [["W", "4i", 0, 0, 0.2968], ["Fe", "2b", 0, 0.5, 0.5], ["B", "4g", 0, 0.2934, 0]]}}, "values": {"formation_energy_eV_per_atom": -0.362, "energy_above_hull_meV_per_atom": 16, "cohesive_energy_eV_per_atom": 6.96, "band_gap_eV": 0.0, "states_at_fermi_level_per_eV_per_atom": 0.41, "unenhanced_sommerfeld_coefficient_mJ_per_K2_per_mol_of_atoms": 0.97, "density_g_per_cm3": 14.3, "volume_Å3_per_atom": 10.34, "magnetic_order": "antiferromagnetic", "kind_of_order_is_decided_in_this_method": false, "net_moment_μB_per_formula_unit": 0.0, "formation_energy_with_spin_orbit_eV_per_atom": -0.348, "band_gap_with_spin_orbit_eV": 0.0, "states_at_fermi_level_with_spin_orbit_per_eV_per_atom": 0.41, "dimensions_of_bonding": 3, "is_polar": false, "nearest_neighbours_Å": {"B–B": 1.83, "Fe–B": 2.1, "W–B": 2.32}, "neighbours": {"W": "6 B (4 at 2.32 and 2 at 2.54 Å), 4 Fe (2 at 2.63 and 2 at 2.74 Å) and 7 W (4 at 2.87, 1 at 2.90 and 2 at 3.12 Å)", "Fe": "4 B at 2.10 Å and 8 W (4 at 2.63 and 4 at 2.74 Å)", "B": "1 B at 1.83 Å, 2 Fe at 2.10 Å and 6 W (4 at 2.32 and 2 at 2.54 Å)"}, "shortest_distances_of_other_pairs_Å": {"Fe–Fe": 3.12}, "lowest_mixture_of_other_formulas": [{"formula": "W3FeB3", "space_group": "Cmcm", "share_of_atoms": 0.7, "formation_energy_eV_per_atom": -0.374, "structure_is_by_analogy": true}, {"formula": "WFeB", "space_group": "Pnma", "share_of_atoms": 0.3, "formation_energy_eV_per_atom": -0.301, "structure_is_from": "the Materials Project"}], "energy_above_that_mixture_meV_per_atom": -10}, "notes_on_the_results": {"notes": ["The crystal lies 16 meV per atom above another structure of this formula, one from the Materials Project in space group P4/mbm. That structure has a formation energy of −0.378 eV per atom and 10.5 Å³ per atom, and is listed with 10 atoms in its primitive cell. On its own mesh of k-points, that structure's gap is zero in r²SCAN. The Materials Project or the COD lists a sample in that space group.", "The relaxed crystal is itself among the listed phases, one from the Materials Project, and the Materials Project or the COD lists a sample in its space group.", "The magnetic order is undecided, since the lowest states are too close to rank with confidence.", "In its magnetic order, a distortion strains the crystal by up to 0.3%, which is averaged out in the structure that is given."]}, "run_times": {"relaxation_and_ground_state": ["Our DFT code, r²SCAN single point, 9 runs: from 6 s (5 atoms, 864 k-points, light settings) to 26 s (5 atoms, 2,048 k-points, spin-polarised) on 4 vCPUs (AMD EPYC), summing to 2.2 min.", "Our DFT code, r²SCAN single point, 11 runs (spin-polarised): from 6 s (10 atoms, 384 k-points, light settings) to 16 s (20 atoms, 288 k-points, light settings) on 16 vCPUs (AMD EPYC), summing to 1.9 min.", "Our DFT code, r²SCAN relaxation, 6 runs (spin-polarised): from 8 s (5 atoms, 768 k-points, 7 steps) to 14 s (10 atoms, 384 k-points, 6 steps) on 16 vCPUs (AMD EPYC), summing to 66 s.", "Our DFT code, r²SCAN single point with band energies (10 atoms, 1,024 k-points, bands at 571 k-points, spin-polarised): 33 s on 16 vCPUs (AMD EPYC).", "Our DFT code, r²SCAN single point with density of states (10 atoms, 240 k-points, 1,920-point k-mesh for the density of states, spin-polarised): 18 s on 16 vCPUs (AMD EPYC).", "Our DFT code, r²SCAN+SOC single point with density of states (10 atoms, 240 k-points, 1,920-point k-mesh for the density of states): 2.4 min on 16 vCPUs (AMD EPYC).", "Together these used 1.8 vCPU-hours."]}}